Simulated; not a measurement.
{"formula": "YW2MoO8", "space_group": "P2/c", "property": "orbital make-up of the electronic states", "method": {"name": "r²SCAN+U (U = 3 eV on W and 2.7 eV on Mo), with Löwdin's projections of the states", "program": "our DFT code", "known_error": "In our tests on eleven compounds of Cr to Ni, VASP's U, which acts on other orbitals than our DFT code's, gave the d states 1 to 9 points more of the valence edge, in one made the lowest empty state another band's, and moved the d states' centre up by up to 0.4 eV and the anion's p down by up to 0.6 in the five where those were compared, while another choice of orbitals often changes a share by 10 to 60% of itself."}, "notes": ["Our DFT code projects the states on free atoms' orbitals, made orthogonal by Löwdin's method, and our own script averages over energy, so counts and shares are approximate.", "A shell's centre is the mean energy of the middle 80% of its filled states, over all its element's atoms, and its marks are the means around their 10% and 90% points. Its count includes its share of the bonds, so a formally empty shell has one too.", "What a shell has below the lowest energy that is counted, as in the 2s bands of N, O and F, is left out, so its count can be short.", "Energies are from the valence-band top, and states are counted down to −12 eV. A shell may have gaps between its marks, so its centre is a mean and needn't be a level. Weight in a distant band can pull a mark far out, and the centre too.", "The U lowers the filled states of the shell that it acts on and raises the empty ones, so these figures depend on its size.", "The shares of the highest filled and the lowest empty state are means over any states that are degenerate with them. Those within 0.3 eV can differ, since a flatter band nearby can outweigh that state.", "The rest of the states lies in shells that aren't named, such as most elements' outer s, or in no orbital, as between the atoms. Most metals' empty p shells aren't projected on, so their neighbours' counts and shares take in part of that weight.", "The d shell of Y is wide enough to take in part of the neighbours' states, so its weight in the filled states can be too high.", "These states are calculated without spin–orbit coupling, which would split W 5d.", "The remaining notes are on the crystal's structure and ground state.", "The gap in r²SCAN+U may be too narrow, but a U on Mo or W can also open a gap in a crystal that is really a metal.", "The magnetic orders were compared without spin–orbit coupling, which is strong on W, and can change which is lowest.", "r²SCAN+U can choose the wrong magnetic order, or give one to a crystal that really has none."], "caution": "The crystal's structure or ground state is in some doubt; see the notes after the results.", "structure": {"cell": {"a": 5.288, "b": 5.681, "c": 10.953, "beta": 116.24}, "sites": [["Y", "2e", 0, 0.1771, 0.25], ["W", "4g", 0.2418, 0.3391, 0.9959], ["Mo", "2f", 0.5, 0.834, 0.25], ["O", "4g", 0.1699, 0.3991, 0.6131], ["O", "4g", 0.2487, 0.1208, 0.1239], ["O", "4g", 0.271, 0.1363, 0.8631], ["O", "4g", 0.3282, 0.3861, 0.4073]], "relaxed_in": "r²SCAN+U (U = 3 eV on W and 2.7 eV on Mo)", "starting_structure": "a calculated one from the Materials Project"}, "values": {"filled_shells": {"Y 4d": {"electrons_per_atom": 1.1, "centre_eV": -4.97, "lower_mark_eV": -6.9, "upper_mark_eV": -2.5}, "W 5d": {"electrons_per_atom": 3.2, "centre_eV": -5.02, "lower_mark_eV": -7.2, "upper_mark_eV": -0.2}, "Mo 4d": {"electrons_per_atom": 4.0, "centre_eV": -3.2, "lower_mark_eV": -6.7, "upper_mark_eV": -0.8}, "O 2p": {"electrons_per_atom": 4.9, "centre_eV": -4.51, "lower_mark_eV": -6.8, "upper_mark_eV": -2.5}}, "shares_within_0.3_eV_of_the_valence_band_top_percent": {"W 5d": 54, "O 2p": 36, "Mo 4d": 5, "Y 4d": 2, "the rest": 3}, "shares_within_0.3_eV_of_the_conduction_band_bottom_percent": {"W 5d": 69, "O 2p": 16, "Mo 4d": 7, "Y 4d": 3, "the rest": 4}, "shares_of_the_highest_filled_state_percent": {"W 5d": 50, "O 2p": 41, "Mo 4d": 3, "Y 4d": 1, "the rest": 5}, "shares_of_the_lowest_empty_state_percent": {"W 5d": 68, "O 2p": 13, "Mo 4d": 12, "Y 4d": 3, "the rest": 4}}, "ground_state": {"method": "r²SCAN+U", "program": "our DFT code", "energy_above_hull_meV_per_atom": 63, "magnetic_order": "antiferromagnetic", "kind_of_order_is_decided_in_this_method": false}, "notes_on_the_results": {"notes": ["The remaining notes are on the crystal's structure and ground state.", "Learned potentials relaxed some other structures of this formula and put them higher, and DFT didn't calculate them, so one may still be lower.", "The electrons with a U may settle in several states, and this is the lowest that a search found in this cell.", "A U works against bonds between atoms of Mo or W, and favours moments in their place: in our tests with r²SCAN, it removed the pairs of MoO₂'s measured structure, and took the real La₂Mo₂O₇ from 9 to 67 meV per atom above the hull. Here such atoms have moments and lie near enough to bond, so those moments, the structure and any gap may be false, and the crystal may seem more stable than it is."]}, "run_times": {"this_property": ["Our DFT code, r²SCAN+U single point with density of states (48 atoms, 45 k-points, 360-point k-mesh for the density of states, spin-polarised): 4.1 min on 16 vCPUs (AMD EPYC)."]}}